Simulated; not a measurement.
{"formula": "Na4SnSe4", "space_group": "P-42_1c", "property": "electronic permittivity and Born charges", "method": {"name": "HSE06 perturbation theory, with the ions held, on the structure from r²SCAN+rVV10", "program": "dft", "known_error": "In our tests of HSE06 on 19 crystals without moments, the electronic permittivity was typically 2% from the measured one, and at worst 35% too low."}, "notes": ["The indices and the reflectance, at normal incidence, hold well below the gap and above the vibrations, and the polarisability is by Clausius and Mossotti's relation. A single permittivity is a mean over directions, and the single index and the reflectance follow from the mean electronic permittivity. The principal indices are listed lowest first, and the birefringence is their spread.", "Tensors have x along a and y in the plane of a and b, and a Born tensor is that of the atom at its site's listed position, with a row for each direction of the field.", "The structure's stability wasn't tested in HSE06.", "The values leave out spin–orbit coupling.", "The remaining notes are on the crystal's structure and ground state.", "The gap in r²SCAN+rVV10 is typically 20 to 30% too narrow, by our tests."], "values": {"electronic_permittivity": 4.38, "refractive_index": 2.09, "principal_refractive_indices": [2.076, 2.101, 2.101], "birefringence": 0.025, "reflectance_below_the_gap": 0.125, "electronic_polarisability_Å3_per_formula_unit": 30.1, "electronic_permittivity_tensor": [[4.41, 0, 0], [0, 4.41, 0], [0, 0, 4.31]], "born_charges_e": [{"site": "Na", "mean": 1.14, "tensor": [[1.31, 0.08, 0.12], [0.05, 0.94, -0.02], [-0.23, 0.16, 1.16]]}, {"site": "Sn", "mean": 2.67, "tensor": [[2.89, -0.06, 0], [0.06, 2.89, 0], [0, 0, 2.24]]}, {"site": "Se", "mean": -1.8, "tensor": [[-1.57, 0.25, 0.03], [0.13, -2.12, -0.37], [0.06, -0.28, -1.72]]}]}, "structure": {"cell": {"a": 8.089, "c": 7.264}, "sites": [["Na", "8e", 0.0917, 0.3042, 0.4713], ["Sn", "2a", 0, 0, 0], ["Se", "8e", 0.0983, 0.7565, 0.8083]], "relaxed_in": "r²SCAN+rVV10", "starting_structure": "a calculated one from the Materials Project"}, "ground_state": {"method": "r²SCAN+rVV10", "program": "dft", "energy_above_hull_meV_per_atom": 0, "magnetic_order": "none"}, "run_times": {"this_property": ["HSE06 single point (18 atoms, 3×3×3 k-mesh): 41 s on 16 vCPUs (AMD EPYC).", "HSE06 DFPT permittivity and Born charges with their ground state (18 atoms, 3×3×3 k-mesh, further k-points of its own for the field's response): 1.7 min on 32 vCPUs (AMD EPYC).", "Together these used 65 vCPU-minutes."]}}